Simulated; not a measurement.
{"formula": "V2Te3", "space_group": "C2/m", "property": "refractive index and optical absorption", "method": {"name": "r²SCAN+rVV10 by independent particles, moved to HSE06's gap, without excitons, local fields, phonons or spin–orbit coupling", "program": "dft", "known_error": "We have no test on magnets, and in our tests on 54 other crystals with direct gaps over 1.2 eV, it missed the refractive index measured below the gap by 3% on average."}, "notes": ["In a magnet one shift for all transitions is crude, and those within an ion's own shell, which colour many such crystals, are missing. Local fields would lower the index and the absorption most for light polarised perpendicular to its layers. In our tests on four layered semiconductors, that index less the one within the layers was 0.2 to 0.6 too high, so a large birefringence may be half the real one, and a small one many times too small or of the wrong sign. If p, d or f levels of Te form a band edge, spin–orbit coupling mixes them, which can brighten a weak or forbidden transition, though not one that parity forbids, and can shrink the spread between polarisations.", "Spin–orbit coupling, which is left out, may change the gap and this spectrum.", "HSE06 can open a false gap in a magnetic chalcogenide, pnictide or intermetallic compound of V, Cr, Fe, Co or Ni that is really a metal, or make a real gap far too wide: in one of our tests three times the measured one.", "The onsets share the error of HSE06's gap. In our tests on 44 magnetic insulators of 3d metals, HSE06 missed the measured gap, mostly an edge of absorption, by 0.7 eV on average, and was usually too wide.", "Coordinates of k are in the reciprocal axes of the conventional cell.", "The remaining notes are on the crystal's structure and ground state.", "Without a U, the gap in r²SCAN+rVV10 of a compound with moments on an open d shell can be several times too narrow.", "r²SCAN+rVV10 can choose the wrong magnetic order, or give one to a crystal that really has none."], "values": {"refractive_index_at_long_wavelengths": 4.05, "electronic_permittivity": 16.4, "refractive_index_at_589_nm": 3.7, "refractive_index_at_589_nm_by_polarisation": {"along b": 3.92, "at 48° from c": 3.67, "at 14° from a": 3.69}, "birefringence_at_long_wavelengths": 1.071, "birefringence_at_589_nm": 0.253, "abbe_number": null, "onset_of_direct_absorption_at_1_per_μm_eV": 0.94, "onset_above_band_gap_eV": 0.66, "onset_of_direct_absorption_at_10_per_μm_eV": 1.06, "direct_absorption_at_589_nm_per_μm": 45, "efficiency_of_an_ideal_solar_cell_0.5_μm_thick_by_direct_absorption_percent": 2.8}, "structure": {"cell": {"a": 14.426, "b": 3.519, "c": 12.244, "beta": 123.84}, "sites": [["V", "4i", 0.0769, 0, 0.1306], ["V", "4i", 0.2657, 0, 0.602], ["Te", "4i", 0.0756, 0, 0.3548], ["Te", "4i", 0.3029, 0, 0.2911], ["Te", "4i", 0.3973, 0, 0.0261]], "relaxed_in": "r²SCAN+rVV10", "starting_structure": "a calculated one from the Open Quantum Materials Database"}, "ground_state": {"method": "r²SCAN+rVV10", "program": "dft", "energy_above_hull_meV_per_atom": 145, "magnetic_order": "antiferromagnetic"}, "notes_on_the_results": {"notes": ["Every transition is moved up by 0.35 eV, which makes the least direct gap 0.88 eV, as in HSE06. The band gap in HSE06 is 0.28 eV, and without phonons nothing is absorbed between the two.", "The transition across r²SCAN+rVV10's least direct gap, at a point near k = (0, 0.15, 0), is weak: its Kane energy 2|p|²/m is 0.06 eV, as a mean over polarisations. The first transition at that point whose mean Kane energy is 1 eV or more lies 2.22 eV higher.", "Some polarisation reaches 1 per μm at 0.89 eV, and at 0.97 eV all of them do, a spread of 0.08 eV. The first polarisation lies at 23° from a and the last along b, 90° apart.", "Up to 8 eV, the mean ε₂, smoothed, has peaks of 15 at 2.0 eV and 14 at 3.6 eV.", "Light of 589 nm lies above the direct gap, so the index there is the real part of a complex one, which we haven't tested and which can change fast with the wavelength. The mean index doesn't rise from 656 nm to 486, where it is 4.16 and 3.42, so it has no Abbe number.", "Sunlight (AM1.5G) offers 69.0 mA/cm² above the band gap of 0.28 eV, of which a film 500 nm thick on a mirror, with no reflection at its front, absorbs 51.1 by direct transitions. With only the radiative loss of a perfect absorber with that gap, a film's efficiency would be 2.8%. With so indirect a gap a real film also absorbs with a phonon's help, as silicon does, and could be far more efficient.", "The remaining notes are on the crystal's structure and ground state.", "Another structure of this formula, one built by analogy in space group P-1, lies 140 meV per atom below the crystal."]}, "run_times": {"this_property": ["HSE06 single point with band energies (10 atoms, 36 k-points, bands at 9 k-points, spin-polarised): 1.7 min on 16 vCPUs (AMD EPYC).", "PBEsol+U single point, 4 runs (10 atoms, 16 k-points, spin-polarised): 10 to 16 s each on 4 vCPUs (AMD EPYC), summing to 54 s.", "PBEsol+U search for the lowest filling of the orbitals (10 atoms, 16 k-points, spin-polarised, light settings): 2.5 min on 4 vCPUs (AMD EPYC).", "PBEsol+U single point (10 atoms, 16 k-points, spin-polarised): 2.4 min on 4 vCPUs (AMD EPYC).", "HSE06 single point (10 atoms, 36 k-points, spin-polarised): 5.2 min on 16 vCPUs (AMD EPYC).", "r²SCAN+rVV10 single point with independent-particle optics, 2 runs (10 atoms, 288 k-points, spin-polarised): 1.9 min (1 k-point for the optics, 36 empty bands) and 18 min (68 empty bands) on 16 vCPUs (AMD EPYC).", "Together these used 7.6 vCPU-hours."]}}